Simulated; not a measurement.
{"formula": "NiOBr", "space_group": "P4/nmm", "property": "band gap", "method": {"name": "HSE06, without phonons or spin–orbit coupling", "program": "dft", "known_error": "In our tests HSE06 left no gap in two magnets that are measured to have one of about 1 eV or more."}, "notes": ["The calculation keeps the crystal's symmetry, so it could miss a gap that needs orbitals or charges to order, or atoms to pair.", "The remaining notes are on the crystal's structure and ground state.", "r²SCAN+U+rVV10 can choose the wrong magnetic order, or give one to a crystal that really has none."], "caution": "The crystal's structure or ground state is in some doubt; see the notes after the results.", "structure": {"origin_choice": 2, "cell": {"a": 2.883, "c": 10.805}, "sites": [["Ni", "2c", 0.25, 0.25, 0.1012], ["O", "2c", 0.25, 0.25, 0.9102], ["Br", "2c", 0.25, 0.25, 0.3457]], "relaxed_in": "r²SCAN+U+rVV10 (U = 2.4 eV on Ni)", "starting_structure": "a calculated one from the Alexandria database"}, "values": {"band_gap_eV": 0.0, "sizes_of_the_largest_moments_within_atomic_spheres_μB": {"Ni": 1.62, "O": 0.12}}, "ground_state": {"method": "r²SCAN+U+rVV10", "program": "dft", "energy_above_hull_meV_per_atom": 165, "band_gap_eV": 0.0, "magnetic_order": "antiferromagnetic", "kind_of_order_is_decided_in_this_method": false}, "notes_on_the_results": {"notes": ["The remaining notes are on the crystal's structure and ground state.", "The crystal's relaxation began in space group P2_1/m with 6 atoms in the primitive cell, and ended within 0.03 Å of the higher symmetry of space group P4/nmm.", "The magnetic order is undecided, since the lowest states are too close to rank with confidence.", "The crystal comes out as a metal with its U, which suits insulators: a U favours moments, and an order of charges or orbitals that would open a gap can be missed."]}, "run_times": {"this_property": ["HSE06 single point with band energies, 2 runs (12 atoms, 98 k-points, bands at 9 k-points, spin-polarised): 46 s to 1.7 min each on 16 vCPUs.", "PBEsol+U single point, 2 runs (12 atoms, 25 k-points, spin-polarised): 8 s each on 4 vCPUs (Intel Xeon).", "PBEsol+U search for the lowest filling of the orbitals (12 atoms, 25 k-points, spin-polarised, light settings): 3 s on 4 vCPUs (AMD EPYC).", "Together these used 40 vCPU-minutes."]}}